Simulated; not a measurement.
{"formula": "GaVO4", "space_group": "Cmcm", "property": "infrared spectrum", "method": {"name": "r²SCAN, from the harmonic vibrations at Γ and the Born charges", "program": "dft", "known_error": "In our tests of r²SCAN on 200 measured infrared and Raman lines of 41 crystals, half of the frequencies were within 1.6% and nine in ten within 7%, soft ones worst, but no intensity was compared with a measurement."}, "notes": ["By symmetry, the optical modes are 5Ag + 4B1g + 2B2g + 4B3g, seen in Raman spectra alone; 5B1u + 6B2u + 4B3u, seen in infrared spectra alone; and 3Au, seen in neither.", "The lines are at their harmonic, transverse frequencies. Stability away from Γ wasn't calculated. Only some are described one by one, mostly the strongest. Intensities are areas, averaged over directions and for a mole of the formula as it's written. A relative one has the largest as 100. Brackets give the direction of the field that is absorbed. Only the main shares of the kinetic energy are given. A line with no motion named may still stretch bonds.", "The remaining notes are on the crystal's structure and ground state.", "In our tests on thirteen oxides of pentavalent V, the gap in r²SCAN was from 13% narrower than the measured one to 30% wider, and more often wider."], "structure": {"cell": {"a": 5.577, "b": 8.191, "c": 6.017}, "sites": [["Ga", "4a", 0, 0, 0], ["V", "4c", 0, 0.358, 0.25], ["O", "8f", 0, 0.238, 0.0297], ["O", "8g", 0.2337, 0.9794, 0.25]], "relaxed_in": "r²SCAN", "starting_structure": "a calculated one from the Alexandria database"}, "values": {"infrared_active_lines": 15, "strongest_line_cm-1": 668, "its_intensity_km_per_mol": 1528, "total_intensity_km_per_mol": 5222, "highest_polar_longitudinal_frequency_cm-1": 1032, "lines": [{"frequency_cm-1": 158, "symmetry": "B1u (∥ c)", "relative_intensity": 2, "raman_active": false, "kinetic_energy": "Ga 77%, O 23%"}, {"frequency_cm-1": 230, "symmetry": "B3u (∥ a)", "relative_intensity": 11, "raman_active": false, "kinetic_energy": "O 70%, Ga 27%"}, {"frequency_cm-1": 270, "symmetry": "B2u (∥ b)", "relative_intensity": 19, "raman_active": false, "kinetic_energy": "Ga 72%, O 21%"}, {"frequency_cm-1": 315, "symmetry": "B3u (∥ a)", "relative_intensity": 30, "raman_active": false, "kinetic_energy": "O 70%, Ga 29%", "motion": "stretches Ga–O"}, {"frequency_cm-1": 404, "symmetry": "B2u (∥ b)", "relative_intensity": 13, "raman_active": false, "kinetic_energy": "O 73%, V 21%", "motion": "bends VO₄ groups"}, {"frequency_cm-1": 429, "symmetry": "B1u (∥ c)", "relative_intensity": 17, "raman_active": false, "kinetic_energy": "O 81%", "motion": "bends VO₄ groups"}, {"frequency_cm-1": 668, "symmetry": "B3u (∥ a)", "relative_intensity": 100, "raman_active": false, "kinetic_energy": "O 62%, V 37%", "motion": "stretches V–O antisymmetrically"}, {"frequency_cm-1": 771, "symmetry": "B2u (∥ b)", "relative_intensity": 35, "raman_active": false, "kinetic_energy": "O 86%", "motion": "stretches V–O"}, {"frequency_cm-1": 896, "symmetry": "B1u (∥ c)", "relative_intensity": 58, "raman_active": false, "kinetic_energy": "O 69%, V 30%", "motion": "stretches V–O antisymmetrically"}, {"frequency_cm-1": 963, "symmetry": "B2u (∥ b)", "relative_intensity": 35, "raman_active": false, "kinetic_energy": "O 86%", "motion": "stretches V–O"}], "all_absorbing_lines_cm-1": [158, 184, 230, 270, 315, 330, 344, 376, 404, 429, 444, 668, 771, 896, 963], "their_relative_intensities": [2, 4, 11, 19, 30, 1, 0, 9, 13, 17, 6, 100, 35, 58, 35]}, "ground_state": {"method": "r²SCAN", "program": "dft", "energy_above_hull_meV_per_atom": 0, "magnetic_order": "none"}, "notes_on_the_results": {"notes": ["The Born charges, as means over directions and each element's atoms, are 3.85 for Ga, 3.76 for V and −1.90 for O."]}, "run_times": {"this_property": ["r²SCAN DFPT Γ-point phonons, permittivity and Born charges with their ground state (12 atoms, 60 k-points): 2.0 min on 16 vCPUs (AMD EPYC)."]}}